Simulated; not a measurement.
{"formula": "NiCrO4", "space_group": "Cmcm", "property": "surface energy and band edges", "of": {"face": "(0 1 1)", "termination": "4 O, with Cr at 0.55 Å beneath it as cut"}, "method": {"name": "r²SCAN+U (U = 2.4 eV on Ni and 1 eV on Cr) on a slab, with HSE06 for the band edges that are marked so", "program": "dft", "known_error": "Magnets with a gap are untested, and on ten faces of other crystals ionisation energies were on average 0.8 eV too low in r²SCAN and 0.4 eV off in HSE06, and up to 1.7 and 1.1 too low. No slab in those tests had a U."}, "notes": ["The slab was started in the crystal's magnetic order, and no other was tried at the face.", "The band edges are the crystal's own, and leave out the face's states in the gap.", "The moments are sizes, for each element's outermost atoms, however deep those lie. Each is within a sphere whose radius is about 0.4 of its atom's shortest bond, so a change in that bond at the face changes the value by that alone.", "The cut breaks 10.7 Ni–O (2.02 to 2.06 Å) bonds per nm², for the two new faces together.", "With a U, the d or f electrons at a face may have several states, and no other was sought.", "The slab is bare and stoichiometric. A learned potential (PET-OMat) chose its cut and starting positions, from which r²SCAN+U relaxed it, with its middle held. A reconstruction may have been missed.", "The remaining notes are on the crystal's structure and ground state.", "In our tests on oxides of divalent Mn or Ni, the gap in r²SCAN with a U was mostly too narrow, by up to 1.8 eV.", "r²SCAN+U can choose the wrong magnetic order, or give one to a crystal that really has none."], "values": {"surface_energy_J_per_m2": 0.6, "ionisation_energy_eV": 8.11, "electron_affinity_eV": 5.91, "ionisation_energy_hse06_eV": 8.71, "electron_affinity_hse06_eV": 5.55, "gap_at_face_eV": 1.74, "filled_surface_states_above_valence_top_eV": 0.46, "tensile_surface_stress_averaged_over_directions_N_per_m": 0.3, "outer_atoms_move_out_from_slab_middle_A": {"O": {"least": -0.1, "greatest": 0.17}}, "moment_within_spheres_of_topmost_atoms_μB": {"Ni": 1.63}, "their_moment_within_spheres_in_the_crystal_μB": {"Ni": 1.67}}, "structure": {"cell": {"a": 5.466, "b": 8.211, "c": 6.175}, "sites": [["Ni", "4a", 0, 0, 0], ["Cr", "4c", 0, 0.3576, 0.25], ["O", "8f", 0, 0.2438, 0.0381], ["O", "8g", 0.2541, 0.4745, 0.25]], "relaxed_in": "r²SCAN+U (U = 2.4 eV on Ni and 1 eV on Cr)", "starting_structure": "a measured one from the Crystallography Open Database", "slab": {"atoms": 120, "thickness_A": 24.7, "surface_cell": {"a": 5.47, "b": 10.27, "gamma": 90.0}}}, "ground_state": {"method": "r²SCAN+U", "program": "dft", "energy_above_hull_meV_per_atom": 0, "magnetic_order": "antiferromagnetic"}, "run_times": {"this_property": ["The learned potential PET-OMat, first guess at the structure, which DFT may not use (24 atoms): 8 s on 4 vCPUs (Intel Xeon).", "The learned potential PET-OMat, screening and relaxations of candidate slabs, 4 runs: from 95 s (at most 96 atoms, 1 face) to 8.4 min (at most 96 atoms, 8 faces) on 16 vCPUs, summing to 19 min.", "r²SCAN+U relaxation in a fixed cell, 6 runs (spin-polarised, cell with vacuum): from 43 s (48 atoms, 9 k-points, 4 steps) to 3.6 min (120 atoms, 6 k-points, 4 steps) on 16 vCPUs (AMD EPYC), summing to 11 min.", "r²SCAN+U single point, 9 runs (spin-polarised): from 14 s (24 atoms, 72 k-points) to 3.1 min (120 atoms, 8 k-points, cell with vacuum) on 16 vCPUs (AMD EPYC), summing to 14 min.", "r²SCAN+U single point, 3 runs (spin-polarised): from 31 s (24 atoms, 40 k-points) to 84 s (48 atoms, 6 k-points, cell with vacuum) on 4 vCPUs (AMD EPYC), summing to 2.5 min.", "r²SCAN+U single point with band energies, 3 runs (spin-polarised, cell with vacuum): from 4.4 min (120 atoms, 12 k-points, bands at 14 k-points) to 7.5 min (120 atoms, 8 k-points, bands at 18 k-points) on 16 vCPUs (AMD EPYC), summing to 17 min.", "r²SCAN+U single point with band energies (24 atoms, 36 k-points, bands at 1 k-point, spin-polarised): 24 s on 4 vCPUs (AMD EPYC).", "HSE06 single point with band energies (24 atoms, 36 k-points, bands at 3 k-points, spin-polarised): 86 s on 16 vCPUs (AMD EPYC).", "HSE06 single point, 2 runs (72 atoms, spin-polarised, cell with vacuum): 85 min (4 k-points) and 95 min (6 k-points) on 32 vCPUs (AMD EPYC).", "HSE06 single point (48 atoms, 6 k-points, spin-polarised, cell with vacuum): 42 min on 16 vCPUs (AMD EPYC).", "Together these used 124 vCPU-hours.", "These runs were for 3 cuts of its faces together."]}}